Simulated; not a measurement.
{"formula": "Na6MgBr8", "space_group": "Fm-3m", "property": "orbital make-up of the electronic states", "method": {"name": "r²SCAN+rVV10, with Löwdin's projections of the states", "program": "our DFT code", "known_error": "In our tests on 61 crystals, our DFT code and VASP agreed within 0.05 eV on a centre and 1 point on a share nine times in ten, but another choice of orbitals often changes a share by 10 to 60% of itself, and typically moves a centre by 0.1 eV, or by 0.3 for an early metal's d and 0.7 for a metal's p."}, "notes": ["Our DFT code projects the states on free atoms' orbitals, made orthogonal by Löwdin's method, and our own script averages over energy, so counts and shares are approximate.", "A shell's centre is the mean energy of the middle 80% of its filled states, over all its element's atoms, and its marks are the means around their 10% and 90% points. Its count includes its share of the bonds, so a formally empty shell has one too.", "Energies are from the valence-band top, and states are counted down to −17 eV. A shell may have gaps between its marks, so its centre is a mean and needn't be a level. Weight in a distant band can pull a mark far out, and the centre too.", "The shares of the highest filled and the lowest empty state are means over any states that are degenerate with them. Those within 0.3 eV can differ, since a flatter band nearby can outweigh that state.", "These states are calculated without spin–orbit coupling, which would split Br 4p.", "The remaining notes are on the crystal's structure and ground state.", "The gap of a halide in r²SCAN+rVV10 is typically 25 to 35% too narrow, by our tests."], "caution": "Some of these results are doubtful; see the notes after them.", "values": {"filled_shells": {"Br 4p": {"electrons_per_atom": 5.7, "centre_eV": -0.95, "lower_mark_eV": -2.0, "upper_mark_eV": -0.2}}, "shares_within_0.3_eV_of_the_valence_band_top_percent": {"Br 4p": 99, "the rest": 1}, "shares_within_0.3_eV_of_the_conduction_band_bottom_percent": {"Br 4p": 5, "the rest": 95}, "shares_of_the_highest_filled_state_percent": {"Br 4p": 100}, "shares_of_the_lowest_empty_state_percent": {"Br 4p": 2, "the rest": 98}}, "structure": {"cell": {"a": 11.712}, "sites": [["Na", "24d", 0, 0.25, 0.25], ["Mg", "4a", 0, 0, 0], ["Br", "8c", 0.25, 0.25, 0.25], ["Br", "24e", 0.2311, 0, 0]], "relaxed_in": "r²SCAN+rVV10", "starting_structure": "a calculated one, made by putting other elements into a structure from the Materials Project or the Crystallography Open Database and relaxing it with the learned potential PET-OMat"}, "ground_state": {"method": "r²SCAN+rVV10", "program": "our DFT code", "energy_above_hull_meV_per_atom": 4, "magnetic_order": "none"}, "notes_on_the_results": {"notes": ["The rest of the states lies in shells that aren't named, such as most elements' outer s, or in no orbital, as between the atoms. At the conduction-band bottom it is so large that the named shells are a poor description. Most metals' empty p shells aren't projected on, so their neighbours' counts and shares take in part of that weight."]}, "run_times": {"this_property": ["Our DFT code, r²SCAN+rVV10 single point with density of states (15 atoms, 4×4×4 k-mesh, 8×8×8 k-mesh for the density of states): 13 s on 16 vCPUs (Intel Xeon)."]}}